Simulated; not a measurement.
{"formula": "Ti5RhPd4", "space_group": "P4/mmm", "property": "Bader charges", "method": {"name": "r²SCAN, with Bader's analysis of the density", "program": "our DFT code", "known_error": "In our tests on over 100 crystals, our DFT code's and VASP's mean charges of an element differed by 0.01 e in the median, and by about 0.3 e at most, in perchlorates, where our DFT code's match a calculation with all the electrons."}, "notes": ["Sites are numbered by element in the order of the structure's list, and are given only where an element's atoms differ by 0.05 e or more.", "A Bader charge is not an oxidation state: in a salt it's usually smaller, and in an alloy it also counts how the atoms share the space.", "Our own script averages the atoms' charges, and gives any maximum of the density on a bond between two like atoms of a non-metal or metalloid to those atoms.", "Electrons between the atoms, as in an electride, count as an atom's unless the density has a maximum there.", "The remaining notes are on the crystal's structure and ground state.", "r²SCAN can give a metal moments that are too large, or that the real one lacks, and can choose the wrong order."], "caution": "The crystal's structure or ground state is in some doubt; see the notes after the results.", "structure": {"cell": {"a": 2.853, "c": 18.827}, "sites": [["Ti", "1a", 0, 0, 0], ["Ti", "2g", 0, 0, 0.2026], ["Ti", "2g", 0, 0, 0.4066], ["Rh", "1d", 0.5, 0.5, 0.5], ["Pd", "2h", 0.5, 0.5, 0.1017], ["Pd", "2h", 0.5, 0.5, 0.3044]], "relaxed_in": "r²SCAN", "starting_structure": "a calculated one from the Alexandria database"}, "values": {"mean_charges_e": {"Ti": 1.29, "Rh": -1.45, "Pd": -1.25}, "charges_of_unlike_sites_e": {"Ti1": 1.27, "Ti2": 1.27, "Ti3": 1.33, "Pd1": -1.28, "Pd2": -1.23}, "mean_basin_volumes_Å3": {"Ti": 10.6, "Rh": 19.5, "Pd": 20.2}}, "ground_state": {"method": "r²SCAN", "program": "our DFT code", "energy_above_hull_meV_per_atom": 28, "magnetic_order": "antiferromagnetic", "kind_of_order_is_decided_in_this_method": false}, "notes_on_the_results": {"notes": ["The remaining notes are on the crystal's structure and ground state.", "The magnetic order is undecided, since the lowest states are too close to rank with confidence."]}, "run_times": {"this_property": ["Our DFT code, r²SCAN single point with Bader charges (20 atoms, 288 k-points, spin-polarised): 51 s on 16 vCPUs (AMD EPYC)."]}}